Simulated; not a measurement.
{"formula": "MgAgGa", "space_group": "P-62m", "property": "Bader charges", "method": {"name": "r²SCAN, with Bader's analysis of the density", "program": "our DFT code", "known_error": "In our tests on over 100 crystals, our DFT code's and VASP's mean charges of an element differed by 0.01 e in the median, and by about 0.3 e at most, in perchlorates, where our DFT code's match a calculation with all the electrons."}, "notes": ["Sites are numbered by element in the order of the structure's list, and are given only where an element's atoms differ by 0.05 e or more.", "A Bader charge is not an oxidation state: in a salt it's usually smaller, and in an alloy it also counts how the atoms share the space.", "Our own script averages the atoms' charges, and gives any maximum of the density on a bond between two like atoms of a non-metal or metalloid to those atoms.", "Electrons between the atoms, as in an electride, count as an atom's unless the density has a maximum there."], "caution": "The crystal's structure or ground state is in some doubt; see the notes after the results.", "structure": {"cell": {"a": 7.673, "c": 3.121}, "sites": [["Mg", "3f", 0.3689, 0, 0], ["Ag", "1a", 0, 0, 0], ["Ag", "2d", "1/3", "2/3", 0.5], ["Ga", "3g", 0.7033, 0, 0.5]], "relaxed_in": "r²SCAN", "starting_structure": "a calculated one from the Open Quantum Materials Database"}, "values": {"mean_charges_e": {"Mg": 1.58, "Ag": -1.09, "Ga": -0.49}, "charges_of_unlike_sites_e": {"Ag1": -0.8, "Ag2": -1.23}, "mean_basin_volumes_Å3": {"Mg": 6.3, "Ag": 25.0, "Ga": 21.8}}, "ground_state": {"method": "r²SCAN", "program": "our DFT code", "energy_above_hull_meV_per_atom": 0, "magnetic_order": "none"}, "notes_on_the_results": {"notes": ["The remaining notes are on the crystal's structure and ground state.", "Learned potentials relaxed some other structures of this formula and put them higher, and DFT didn't calculate them, so one may still be lower."]}, "run_times": {"this_property": ["Our DFT code, r²SCAN single point with Bader charges (9 atoms, 784 k-points): 37 s on 4 vCPUs (AMD EPYC)."]}}